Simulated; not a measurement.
{"formula": "SrCaPt2Sn4", "space_group": "Amm2", "property": "Bader charges", "method": {"name": "r²SCAN, with Bader's analysis of the density", "program": "our DFT code", "known_error": "In our tests on over 100 crystals, our DFT code's and VASP's mean charges of an element differed by 0.01 e in the median, and by about 0.3 e at most, in perchlorates, where our DFT code's match a calculation with all the electrons."}, "notes": ["Sites are numbered by element in the order of the structure's list, and are given only where an element's atoms differ by 0.05 e or more.", "A Bader charge is not an oxidation state: in a salt it's usually smaller, and in an alloy it also counts how the atoms share the space.", "Our own script averages the atoms' charges, and gives any maximum of the density on a bond between two like atoms of a non-metal or metalloid to those atoms.", "Electrons between the atoms, as in an electride, count as an atom's unless the density has a maximum there.", "The values leave out spin–orbit coupling."], "structure": {"cell": {"a": 7.6, "b": 4.407, "c": 11.526}, "sites": [["Sr", "2a", 0, 0, 0], ["Ca", "2b", 0.5, 0, 0.132], ["Pt", "2a", 0, 0, 0.2733], ["Pt", "2b", 0.5, 0, 0.8601], ["Sn", "4c", 0.2066, 0, 0.7125], ["Sn", "4c", 0.2984, 0, 0.4173]], "relaxed_in": "r²SCAN", "starting_structure": "a calculated one from the Open Quantum Materials Database"}, "values": {"mean_charges_e": {"Sr": 1.36, "Ca": 1.4, "Pt": -1.46, "Sn": 0.04}, "charges_of_unlike_sites_e": {"Pt1": -1.42, "Pt2": -1.5, "Sn1": 0.01, "Sn2": 0.07}, "mean_basin_volumes_Å3": {"Sr": 18.9, "Ca": 15.0, "Pt": 26.9, "Sn": 26.3}}, "ground_state": {"method": "r²SCAN", "program": "our DFT code", "energy_above_hull_meV_per_atom": 24, "magnetic_order": "none"}, "run_times": {"this_property": ["Our DFT code, r²SCAN single point with Bader charges (8 atoms, 540 k-points): 62 s on 4 vCPUs (AMD EPYC)."]}}